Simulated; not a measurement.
{"formula": "SrMg6Cu2", "space_group": "P4/mmm", "property": "optical response and colour of a metal", "method": {"name": "r²SCAN", "program": "dft", "known_error": "In our tests on 21 metals, its reflectance near 633 nm missed the measured one by 4 percentage points in the median, but by 19 to 28 in copper, TiN and AuAl₂, and in an earlier test by 38 in VN."}, "notes": ["The spectrum is that of independent particles, without local fields or spin–orbit coupling. The free electrons' damping isn't calculated, but taken as 0.1 eV. The transitions between bands are smeared by 0.1 eV, and their lifetimes, which would smooth peaks and dips, are left out.", "A reflectance is a flat surface's at normal incidence, and the colour is that of its mirror reflection in daylight. They and ε are means over polarisations. The film is free-standing and has that mean ε, and the sunlight is AM1.5G. The sphere is far smaller than the wavelength, and a value for a range is a mean over photon energy.", "r²SCAN puts the filled d bands of Cu too high, so any transitions from them begin too low, in a true metal by some tenths of an eV.", "The lowest plasmon is taken as the first energy at which ε₁ rises through zero with an ε₂ under 2, or under 5 if that zero is sharp. The strongest peak of energy loss can lie far higher. Over 8 eV ε₁ often grazes zero, so the plasmon can be many eV wide, and another zero could have counted. Its energy hasn't been tested against measurement."], "values": {"unscreened_plasma_energy_of_free_electrons_eV": 6.38, "least_unscreened_plasma_energy_over_polarisations_eV": 5.6, "polarisation_of_plasmon_and_onset": "across c", "lowest_plasmon_eV": 10.59, "interband_onset_eV": null, "reflectance_percent": {"450 nm": 80, "550 nm": 79, "633 nm": 80, "650 nm": 80}, "permittivity_at_633_nm": {"ε1": -20, "ε2": 12}, "interband_ε2": {"0.5 eV": 101, "0.75 eV": 47, "1 eV": 38, "1.25 eV": 19, "1.5 eV": 14, "2 eV": 11, "3 eV": 3.9, "5 eV": 1.3}, "plasmonic_quality_−ε1/ε2_at_633_nm": 1.6, "colour_CIELAB": {"L*": 91, "a*": 0, "b*": 0, "C*": 0}, "sunlight_absorbed_by_an_opaque_piece_percent": 17, "daylight_through_a_10_nm_film_percent": 28, "width_of_hyperbolic_range_eV": 0.0, "absorption_of_a_small_sphere_in_water_um2_per_um3": {"400 to 700 nm": 12, "700 to 1350 nm": 2.3}, "mean_interband_ε2_from_800_to_2500_nm": 38}, "structure": {"cell": {"a": 4.433, "c": 10.202}, "sites": [["Sr", "1a", 0, 0, 0], ["Mg", "1b", 0, 0, 0.5], ["Mg", "1d", 0.5, 0.5, 0.5], ["Mg", "4i", 0, 0.5, 0.277], ["Cu", "2h", 0.5, 0.5, 0.1203]], "relaxed_in": "r²SCAN", "starting_structure": "a calculated one from the Alexandria database"}, "ground_state": {"method": "r²SCAN", "program": "dft", "energy_above_hull_meV_per_atom": 72, "magnetic_order": "none"}, "notes_on_the_results": {"notes": ["The free electrons' plasma energy is 6.38 eV (6.7 across c and 5.6 along c). The plasmon is given for light polarised across c, where the crystal conducts best. With the transitions between bands, the lowest plasmon lies at 10.59 eV, where that polarisation's ε₁ rises through zero and ε₂, with the free electrons' part, is 0.39.", "For light polarised across c, the ε₂ of the transitions between bands is already over 1 at 0.3 eV, the lowest energy that is looked at, so no onset is given. A clear window, in which it stays under 1 just above the plasmon, is looked for only where the plasmon lies under 5 eV.", "At 633 nm, depending on the polarisation, it reflects 79% across c and 82% along c, a contrast of 2 points by the unrounded values.", "Between 0.5 and 5 eV, a small sphere of it in water absorbs with its most prominent peak at 4.73 eV, where its cross-section for each volume is 357 μm² per μm³ and ε is −3.5 + 1.1i for the polarisation that absorbs most. The sphere's plasmon needs ε₁ near −3.5 and a small ε₂."]}, "run_times": {"this_property": ["r²SCAN single point with independent-particle optics (9 atoms, 294 k-points, 147-point k-mesh for the optics, 120 bands, k·p interpolation between the k-points): 82 s on 4 vCPUs (AMD EPYC)."]}}